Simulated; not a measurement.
{"formula": "SrPdAuZn", "space_group": "R3m", "property": "optical response and colour of a metal", "method": {"name": "r²SCAN", "program": "dft", "known_error": "In our tests on 21 metals, its reflectance near 633 nm missed the measured one by 4 percentage points in the median, but by 19 to 28 in copper, TiN and AuAl₂, and in an earlier test by 38 in VN."}, "notes": ["The spectrum is that of independent particles, without local fields or spin–orbit coupling. The free electrons' damping isn't calculated, but taken as 0.1 eV. The transitions between bands are smeared by 0.1 eV, and their lifetimes, which would smooth peaks and dips, are left out.", "A reflectance is a flat surface's at normal incidence, and the colour is that of its mirror reflection in daylight. They and ε are means over polarisations. The film is free-standing and has that mean ε, and the sunlight is AM1.5G. The sphere is far smaller than the wavelength, and a value for a range is a mean over photon energy.", "r²SCAN puts the filled d bands of Au too high, so any transitions from them begin too low, in a true metal by some tenths of an eV.", "The lowest plasmon is taken as the first energy at which ε₁ rises through zero with an ε₂ under 2, or under 5 if that zero is sharp. The strongest peak of energy loss can lie far higher."], "values": {"unscreened_plasma_energy_of_free_electrons_eV": 5.02, "least_unscreened_plasma_energy_over_polarisations_eV": 2.74, "polarisation_of_plasmon_and_onset": "across c", "lowest_plasmon_eV": 6.89, "interband_onset_eV": null, "reflectance_percent": {"450 nm": 47, "550 nm": 56, "633 nm": 66, "650 nm": 68}, "permittivity_at_633_nm": {"ε1": -8.9, "ε2": 6.1}, "interband_ε2": {"0.5 eV": 74, "0.75 eV": 53, "1 eV": 41, "1.25 eV": 24, "1.5 eV": 11, "2 eV": 5.7, "3 eV": 7.2, "5 eV": 3.5}, "plasmonic_quality_−ε1/ε2_at_633_nm": 1.5, "colour_CIELAB": {"L*": 80, "a*": 4, "b*": 10, "C*": 10}, "sunlight_absorbed_by_an_opaque_piece_percent": 34, "daylight_through_a_10_nm_film_percent": 52, "width_of_hyperbolic_range_eV": 0.0, "absorption_of_a_small_sphere_in_water_um2_per_um3": {"400 to 700 nm": 29, "700 to 1350 nm": 4.9}, "mean_interband_ε2_from_800_to_2500_nm": 40}, "structure": {"cell": {"a": 4.45, "c": 15.83}, "sites": [["Sr", "3a", 0, 0, 0], ["Pd", "3a", 0, 0, 0.1996], ["Au", "3a", 0, 0, 0.7974], ["Zn", "3a", 0, 0, 0.5087]], "relaxed_in": "r²SCAN", "starting_structure": "a calculated one from the Alexandria database"}, "ground_state": {"method": "r²SCAN", "program": "dft", "energy_above_hull_meV_per_atom": 83, "magnetic_order": "none"}, "notes_on_the_results": {"notes": ["The free electrons' plasma energy is 5.02 eV (5.8 across c and 2.7 along c). The plasmon is given for light polarised across c, where the crystal conducts best. With the transitions between bands, the lowest plasmon lies at 6.89 eV, where that polarisation's ε₁ rises through zero and ε₂, with the free electrons' part, is 1.8. By axis, the lowest plasmons are: 6.89 eV across c and none under 8 eV (a zero at 0.46 eV is too damped) along c.", "Up to 8 eV, the mean ε₂ of the transitions between bands has local peaks of 78 at 0.6 eV and 7.8 at 2.8 eV. For light polarised across c, the ε₂ of the transitions between bands is already over 1 at 0.3 eV, the lowest energy that is looked at, so no onset is given. A clear window, in which it stays under 1 just above the plasmon, is looked for only where the plasmon lies under 5 eV.", "At 633 nm, by axis, ε is −13 + 6.2i across c and −0.39 + 6.0i along c. Depending on the polarisation, it reflects 81% across c and 35% along c, a contrast of 45 points by the unrounded values.", "Between 0.5 and 5 eV, a small sphere of it in water absorbs with its most prominent peak at 4.45 eV, where its cross-section for each volume is 103 μm² per μm³ and ε is −2.1 + 2.9i for the polarisation that absorbs most. The sphere's plasmon needs ε₁ near −3.5 and a small ε₂.", "From 3.19 eV to 6.89 eV, ε₁ is negative for one polarisation and positive for another, and that is the widest of several such stretches. But to count as hyperbolic it has to be larger in size than ε₂ in both, and no such range is 0.05 eV wide. Within that stretch it comes nearest at 4.04 eV, where ε is −3.1 + 3.4i across c and 2.5 + 4.6i along c."]}, "run_times": {"this_property": ["r²SCAN single point with independent-particle optics (4 atoms, 700 k-points, 175-point k-mesh for the optics, 68 bands, k·p interpolation between the k-points): 22 s on 4 vCPUs (AMD EPYC)."]}}